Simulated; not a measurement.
{"formula": "VMo3Cr4", "space_group": "Pmmm", "property": "optical response and colour of a metal", "method": {"name": "r²SCAN", "program": "dft", "known_error": "In our tests on 21 metals, its reflectance near 633 nm missed the measured one by 4 percentage points in the median, but by 19 to 28 in copper, TiN and AuAl₂, and in an earlier test by 38 in VN."}, "notes": ["The spectrum is that of independent particles, without local fields or spin–orbit coupling. The free electrons' damping isn't calculated, but taken as 0.1 eV. The transitions between bands are smeared by 0.1 eV, and their lifetimes, which would smooth peaks and dips, are left out.", "A reflectance is a flat surface's at normal incidence, and the colour is that of its mirror reflection in daylight. They and ε are means over polarisations. The film is free-standing and has that mean ε, and the sunlight is AM1.5G. The sphere is far smaller than the wavelength, and a value for a range is a mean over photon energy.", "These are the figures of the magnetic order that is given, and can change much with that order. The plasma energy and colour can be far off if the moments are false.", "The lowest plasmon is taken as the first energy at which ε₁ rises through zero with an ε₂ under 2, or under 5 if that zero is sharp. The strongest peak of energy loss can lie far higher. Over 8 eV ε₁ often grazes zero, so the plasmon can be many eV wide, and another zero could have counted. Its energy hasn't been tested against measurement.", "The remaining notes are on the crystal's structure and ground state.", "r²SCAN puts the magnetic metals Cr, Fe and Co too low in energy beside many of their compounds, so one that has been made can seem unstable, most of all where that element is among its competing phases.", "r²SCAN can give a metal moments that are too large, or that the real one lacks, and can choose the wrong order."], "structure": {"cell": {"a": 2.997, "b": 4.24, "c": 8.464}, "sites": [["V", "1a", 0, 0, 0], ["Mo", "1c", 0, 0, 0.5], ["Mo", "2r", 0, 0.5, 0.2467], ["Cr", "1f", 0.5, 0.5, 0], ["Cr", "1h", 0.5, 0.5, 0.5], ["Cr", "2s", 0.5, 0, 0.2478]], "relaxed_in": "r²SCAN", "starting_structure": "a calculated one from the Alexandria database"}, "values": {"unscreened_plasma_energy_of_free_electrons_eV": 5.96, "least_unscreened_plasma_energy_over_polarisations_eV": 5.67, "polarisation_of_plasmon_and_onset": "none, as they are those of the mean ε", "lowest_plasmon_eV": 10.89, "interband_onset_eV": null, "reflectance_percent": {"450 nm": 59, "550 nm": 60, "633 nm": 60, "650 nm": 60}, "permittivity_at_633_nm": {"ε1": 8.5, "ε2": 37}, "interband_ε2": {"0.5 eV": 16, "0.75 eV": 23, "1 eV": 28, "1.25 eV": 32, "1.5 eV": 36, "2 eV": 36, "3 eV": 30, "5 eV": 14}, "colour_CIELAB": {"L*": 82, "a*": 0, "b*": 1, "C*": 1}, "sunlight_absorbed_by_an_opaque_piece_percent": 38, "daylight_through_a_10_nm_film_percent": 11, "width_of_hyperbolic_range_eV": 0.0, "absorption_of_a_small_sphere_in_water_um2_per_um3": {"400 to 700 nm": 7.5, "700 to 1350 nm": 3.4}, "mean_interband_ε2_from_800_to_2500_nm": 28}, "ground_state": {"method": "r²SCAN", "program": "dft", "energy_above_hull_meV_per_atom": 160, "magnetic_order": "ferrimagnetic"}, "notes_on_the_results": {"notes": ["The free electrons' plasma energy is 5.96 eV (6.1 along a, 6.1 along b and 5.7 along c). The mean ε₁ first rises through zero at 0.93 eV, but with an ε₂ of 31 that is too damped to count as a plasmon. The lowest zero that is sharp, or has little loss, is the plasmon at 10.89 eV.", "Up to 8 eV, the mean ε₂ of the transitions between bands has a local peak of 39 at 1.8 eV. It is already over 1 at 0.3 eV, the lowest energy that is looked at, so no onset is given. A clear window, in which it stays under 1 just above the plasmon, is looked for only where the plasmon lies under 5 eV.", "The absorption of a small sphere of it in water has no strong, clear peak between 0.5 and 5 eV, but rises to 27 μm² per μm³ by 5 eV. The sphere's plasmon needs ε₁ near −3.5 and a small ε₂."]}, "run_times": {"this_property": ["r²SCAN single point with independent-particle optics (8 atoms, 840 k-points, 420-point k-mesh for the optics, 133 bands, k·p interpolation between the k-points, spin-polarised): 91 s on 16 vCPUs (AMD EPYC)."]}}